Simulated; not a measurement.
{"title": "Mg(C₅H₅)₂(g) + NH₂* → NH(MgC₅H₅)* + C₅H₆(g), at a surface Ga atom on otherwise H-covered Al₀.₂₅Ga₀.₇₅N(0001)", "sort": "exchange with a surface group", "process": "epitaxy on Al₀.₂₅Ga₀.₇₅N from the vapour, or its doping, pretreatment or contamination", "equation": "Mg(C₅H₅)₂(g) + NH₂* → NH(MgC₅H₅)* + C₅H₆(g)", "surface": "H-covered Al₀.₂₅Ga₀.₇₅N(0001): the face that ends in Ga. Three top atoms in four bear H, except at the reacting site. The site is two neighbouring top atoms (Ga and Ga), of which the first bears NH₂ and the second H. The step takes place at the first of those two atoms. In the equation, * marks a group on the surface.", "molecules": ["magnesocene"], "series": [{"series": "exchange with a surface group, as the reaction changes (crystal: Al₀.₂₅Ga₀.₇₅N; face: (0001); cover of the other sites: H; other atom's group: H; at a surface Ga atom, with one top atom in four uncovered)", "what_changes": "the reaction", "here": "Mg(C₅H₅)₂(g) + NH₂* → NH(MgC₅H₅)* + C₅H₆(g)"}, {"series": "exchange with a surface group, as the crystal changes (reaction: Mg(C₅H₅)₂(g) + NH₂* → NH(MgC₅H₅)* + C₅H₆(g); face: (0001); cover of the other sites: H; other atom's group: H)", "what_changes": "the crystal", "here": "Al₀.₂₅Ga₀.₇₅N, at a surface Ga atom, with one top atom in four uncovered"}], "method": {"slab": "The slab has 8 atomic layers, and was built at the weighted mean of the r²SCAN+rVV10 lattice constants of GaN and AlN. Its atoms are in one fixed random arrangement, apart from the site's, and other arrangements would give other values. Its lowest two layers are held, as is the underside's ending of H on three dangling bonds in four and BF₃ on the fourth. The top's reconstruction and cover were chosen, and weren't tested against others. For this record DFT relaxed all but the 45 held atoms of the slab's 128 (Al₁₂Ga₃₆B₃N₄₉H₁₉F₉), in a periodic cell of 10.94 by 10.94 Å at 120° (1.04 nm²) that is 30 Å high.", "dft": "Plane-wave PAW DFT in our DFT code, with a cutoff of 570 eV (around which the plane waves fade out), a 2×2 mesh of k-points shifted from Γ by 0.5 and 0.5 of a step, Gaussian smearing of 0.02 eV and a dipole correction. Each gas is one molecule in a box, at the same cutoff. Structures were converged on r²SCAN+rVV10's own forces, to 0.03 eV/Å unless a doubt says otherwise, by our optimiser, in which a learned potential only chooses the next point. Each energy is then a single point with a search for lower electronic states, magnetic ones included. The values in HSE06-D3(BJ), rev-vdW-DF2, RPBE and ωB97M-V are such single points on r²SCAN+rVV10's structures, and not those methods' own minima or saddles. RPBE has no dispersion term, so can put a state that dispersion binds, as it does a large adsorbed molecule, far too high.", "search": "Paths were searched with the potential PET-MAD (PET-MAD-S 1.6, learned from r²SCAN without spin), with D3(BJ) added. From 2 choices of reacting atoms it relaxed 112 poses with the bonds half made, tried to climb from 18 of them to saddles, and drove the bonds from 10 other starts, and found 5 paths, repeats included. 2 of the lowest paths were then tried in DFT. The record gives one that runs downhill from the gas if there is one, and otherwise the lowest, preferring those without side reactions. Each saddle has a negative curvature in DFT, and was followed down on both sides. A lower path, or another reaction altogether, may exist. Any barrier between the gas and the path's start wasn't searched for in DFT.", "zero_point_terms": "They are harmonic, from the vibrations of 15 atoms at and around the reacting bonds, with all the others held. Each is for r²SCAN+rVV10's own states, and needn't suit a method whose value is between others. None is given for a value whose free molecule isn't wholly among those atoms.", "warnings": "The optimiser's points go through the program's interface for dynamics, which can warn of a trajectory's energy whenever the search jumps to an unrelated structure. A real change of electronic state at a given structure shows against its single point, and is then listed as a doubt."}, "known_errors": ["This sort of step hasn't been checked against measurements. Where 17 of our saddles' energies from the gas were set against experiments, mostly for small molecules on silicon and metals, r²SCAN+rVV10 was off by 0.38 eV on average (70% of their mean size), and too low in 16. On the same structures the error was 0.30 eV (55%) in rev-vdW-DF2, 0.28 eV (51%) in RPBE.", "In 94 random steps of this kind, a second search with two to four times the tries found a path more than 0.1 eV lower, or one with no barrier, in 6, where barriers averaged 1.0 eV. Six slower ones hadn't ended, and neither search can find a mechanism that wasn't among its routes.", "On our structures, mostly of non-metals, VASP's single points repeated 133 of r²SCAN+rVV10's barriers to 0.008 eV on average (1% of their mean size), and 159 reaction energies to 0.012 eV (1%). A finer k-mesh moved such values by under 0.01 eV on average (under 1%), and by 0.17 eV at most.", "Energies are electronic ones, extrapolated to no smearing, with no zero-point, thermal or entropy terms and no spin–orbit coupling. They hold for this slab and coverage, and the slab's size wasn't varied for this case."], "doubts": ["Some of these results are doubtful; see the notes after them."], "reacting_bonds": {"site_and_mechanism": "the two bonds swap partners", "bonds_to_form": ["Mg129–N126", "C130–H128"], "bonds_to_break": ["Mg129–C130", "N126–H128"], "bonds_free_to_break_or_stay": ["Mg129–C131", "Mg129–C132", "Mg129–C133", "Mg129–C134"]}, "outcome": "One saddle was found on the path.", "values": [{"quantity": "barrier, for a later part of the step", "definition": "The energy of the saddle less that of the path's start.", "eV": {"r²SCAN+rVV10": 2.08, "HSE06-D3(BJ)": 2.12, "rev-vdW-DF2": 1.94, "RPBE": 1.8, "ωB97M-V": 2.21}, "agreement": "The slab's 4 methods with dispersion span 0.27 eV, or 13% of r²SCAN+rVV10's value.", "zero_point_term_to_add_eV": {"r²SCAN+rVV10": -0.18}}, {"quantity": "saddle's energy from the gas, for a later part of the step", "definition": "The energy of the saddle less that of the reactants apart. It's negative where the saddle lies below the gas's level.", "eV": {"r²SCAN+rVV10": 0.39, "HSE06-D3(BJ)": 0.14, "rev-vdW-DF2": 0.44, "RPBE": 1.72, "ωB97M-V": 0.38}, "agreement": "The slab's 4 methods with dispersion agree on the sign, and span 0.30 eV, or 77% of r²SCAN+rVV10's value. RPBE, without dispersion, has the same sign as r²SCAN+rVV10."}, {"quantity": "reverse barrier, for a part of the step", "definition": "The energy of the saddle less that of the path's end.", "eV": {"r²SCAN+rVV10": 0.6, "HSE06-D3(BJ)": 0.62, "rev-vdW-DF2": 0.67, "RPBE": 1.05, "ωB97M-V": 0.75}, "agreement": "The slab's 4 methods with dispersion span 0.15 eV, or 25% of r²SCAN+rVV10's value.", "zero_point_term_to_add_eV": {"r²SCAN+rVV10": -0.12}}, {"quantity": "reaction energy", "definition": "The energy of the products apart less that of the reactants apart. It's negative where the step releases energy. The surface after was relaxed from this path's end, and may not be in its lowest form.", "eV": {"r²SCAN+rVV10": 0.31, "HSE06-D3(BJ)": 0.14, "rev-vdW-DF2": 0.23, "RPBE": 0.4, "ωB97M-V": 0.23}, "agreement": "The slab's 4 methods with dispersion agree on the sign, and span 0.17 eV, or 55% of r²SCAN+rVV10's value. RPBE, without dispersion, has the same sign as r²SCAN+rVV10."}, {"quantity": "reaction energy to the lowest product found", "definition": "The same equation's energy, to the lowest product of a separate search over sites and conformers, which a learned potential proposed and DFT relaxed. No path to that product was calculated. This case's series take this value. In it N126 is bonded to H127, Ga10, Mg129 and Ga6; Mg129 is bonded to H120, N126, C142, C141, C143, C144 and C140.", "eV": {"r²SCAN+rVV10": 0.0, "HSE06-D3(BJ)": -0.18, "rev-vdW-DF2": -0.08, "RPBE": 0.09, "ωB97M-V": -0.08}, "agreement": "The slab's 4 methods with dispersion span 0.18 eV."}, {"quantity": "reaction energy before anything leaves", "definition": "The energy of the path's end less that of the reactants apart.", "eV": {"r²SCAN+rVV10": -0.21, "HSE06-D3(BJ)": -0.48, "rev-vdW-DF2": -0.22, "RPBE": 0.67, "ωB97M-V": -0.37}, "agreement": "The slab's 4 methods with dispersion agree on the sign, and span 0.27 eV, or 129% of r²SCAN+rVV10's value. RPBE, without dispersion, has the opposite sign to r²SCAN+rVV10."}, {"quantity": "desorption energy of what leaves", "definition": "The energy of the products apart less that of the path's end. It includes the surface's relaxation afterwards, and no barrier to it was searched for.", "eV": {"r²SCAN+rVV10": 0.52, "HSE06-D3(BJ)": 0.62, "rev-vdW-DF2": 0.45, "RPBE": -0.26, "ωB97M-V": 0.61}, "agreement": "The slab's 4 methods with dispersion agree on the sign, and span 0.17 eV, or 33% of r²SCAN+rVV10's value. RPBE, without dispersion, has the opposite sign to r²SCAN+rVV10.", "zero_point_term_to_add_eV": {"r²SCAN+rVV10": -0.02}}], "rate_constants": {"about": "log₁₀ of rates in s⁻¹ over one saddle at one site, by harmonic transition-state theory. Each takes its method's energies, and r²SCAN+rVV10's quantum vibrations of the atoms that the zero-point terms cover, with those under 50 cm⁻¹ raised to that. The spread is that of the methods with dispersion. It isn't the whole error, since tunnelling, other paths, anharmonic motion and the other atoms' entropy are left out. None is given where a barrier is too low for the theory, or from a molecule that the method binds by under 3kT. They haven't been checked against measurements, and aren't rates of growth or etching.", "tables": [{"of": "From the path's start over the saddle. The molecule can desorb instead, so this doesn't rank gases by how readily they react. That saddle is only a later part's, and an earlier one may lie higher.", "rates": [{"celsius": 700, "log10_per_second": {"r²SCAN+rVV10": 3.7, "HSE06-D3(BJ)": 3.4, "rev-vdW-DF2": 4.3, "RPBE": null, "ωB97M-V": 2.9}, "spread_in_decades": 1.4}, {"celsius": 900, "log10_per_second": {"r²SCAN+rVV10": 5.4, "HSE06-D3(BJ)": 5.2, "rev-vdW-DF2": 6.0, "RPBE": null, "ωB97M-V": 4.8}, "spread_in_decades": 1.2}, {"celsius": 1100, "log10_per_second": {"r²SCAN+rVV10": 6.6, "HSE06-D3(BJ)": 6.5, "rev-vdW-DF2": 7.1, "RPBE": null, "ωB97M-V": 6.1}, "spread_in_decades": 1.0}]}, {"of": "Backwards from the path's end over the saddle. The molecule can desorb instead, so this doesn't rank gases by how readily they react. That saddle is only a later part's, and an earlier one may lie higher.", "rates": [{"celsius": 700, "log10_per_second": {"r²SCAN+rVV10": 9.5, "HSE06-D3(BJ)": 9.4, "rev-vdW-DF2": 9.1, "RPBE": null, "ωB97M-V": 8.7}, "spread_in_decades": 0.8}, {"celsius": 900, "log10_per_second": {"r²SCAN+rVV10": 10.0, "HSE06-D3(BJ)": 9.9, "rev-vdW-DF2": 9.7, "RPBE": null, "ωB97M-V": 9.3}, "spread_in_decades": 0.7}, {"celsius": 1100, "log10_per_second": {"r²SCAN+rVV10": 10.3, "HSE06-D3(BJ)": 10.2, "rev-vdW-DF2": 10.0, "RPBE": null, "ωB97M-V": 9.7}, "spread_in_decades": 0.6}]}]}, "notes": ["The search met a form of the surface 0.10 eV below the one that it began from, and energies count from the lower. A state that doesn't share that form may be too high by about as much."], "states": {"about": "All of these are r²SCAN+rVV10's, unless a key names another method. An atom's number is its place in the cell, and a bonded neighbour is any atom within about 1.3 times the sum of the covalent radii, which at a saddle can be a mere contact. Energies count from the surface before the step, with any arriving gas far away. An imaginary wavenumber is from DFT's curvature along a direction that the optimiser's model gave, so its size is a lower limit. Stiff vibrations are the harmonic ones above 1300 cm⁻¹, of the atoms around the reacting bonds alone. A slab's gap and edges are those of the whole thin slab at its k-points, surface states and underside included, so they aren't the material's own. Those points omit Γ, so they can overstate even the slab's gap, and serve only to compare states. Where a molecule has no bound empty level, its LUMO is a state of its box. The dipole is the whole cell's, and is positive where its positive end is on top.", "in_order": [{"state": "the surface before the step", "is": "a minimum", "lengths_Å": {"N126–H128": 1.02}, "stiff_vibrations_per_cm": [1532, 3421, 3510], "bonded_neighbours_Å": {"N126": "H127 1.02, H128 1.02, Ga6 2.07, Ga10 2.07", "H128": "N126 1.02"}, "bader_charges_e": {"N126": -1.31, "H128": 0.41}, "gap_eV": {"r²SCAN+rVV10": 3.56, "HSE06-D3(BJ)": 4.46}, "band_edges_from_the_vacuum_eV": {"r²SCAN+rVV10": {"highest_filled": -7.11, "lowest_empty": -3.54}, "HSE06-D3(BJ)": {"highest_filled": -7.62, "lowest_empty": -3.16}}, "dipole_e_Å": 0.7}, {"state": "the arriving gas", "is": "a molecule of MgC₁₀H₁₀", "lengths_Å": {"Mg129–C130": 2.32, "Mg129–C131": 2.32, "Mg129–C132": 2.32, "Mg129–C133": 2.32, "Mg129–C134": 2.32}, "bonded_neighbours_Å": {"Mg129": "10 C at 2.32 to 2.32", "C130": "H135 1.08, C131 1.42, C134 1.42, Mg129 2.32", "C131": "H136 1.08, C130 1.42, C132 1.42, Mg129 2.32", "C132": "H137 1.08, C133 1.42, C131 1.42, Mg129 2.32", "C133": "H138 1.08, C134 1.42, C132 1.42, Mg129 2.32", "C134": "H139 1.08, C133 1.42, C130 1.42, Mg129 2.32"}, "bader_charges_e": {"Mg129": 1.71, "C130": -0.2, "C131": -0.2, "C132": -0.2, "C133": -0.2, "C134": -0.2}, "homo_lumo_gap_eV": {"r²SCAN+rVV10": 5.24, "HSE06-D3(BJ)": 5.38}}, {"state": "the path's start", "is": "a minimum", "energy_eV": -1.69, "lengths_Å": {"Mg129–N126": 2.16, "C130–H128": 2.89, "Mg129–C130": 3.55, "N126–H128": 1.02, "Mg129–C131": 4.03, "Mg129–C132": 3.59, "Mg129–C133": 2.66, "Mg129–C134": 2.58}, "bonded_neighbours_Å": {"N126": "H127 1.02, H128 1.02, Ga6 1.95, Mg129 2.16", "H128": "N126 1.02", "Mg129": "H120 1.89, N126 2.16, C141 2.35, C140 2.35, C142 2.41, C144 2.43, C143 2.46, C134 2.58, C133 2.66", "C130": "H135 1.11, C131 1.48, C134 1.48, Ga10 2.08", "C131": "H136 1.07, C132 1.36, C130 1.48", "C132": "H137 1.08, C131 1.36, C133 1.44", "C133": "H138 1.08, C134 1.37, C132 1.44, Mg129 2.66", "C134": "H139 1.08, C133 1.37, C130 1.48, Mg129 2.58"}, "bader_charges_e": {"N126": -1.39, "H128": 0.39, "Mg129": 1.72, "C130": -0.38, "C131": -0.06, "C132": -0.06, "C133": -0.13, "C134": -0.17, "sum over the atoms from the gas": 0.37}, "gap_eV": {"r²SCAN+rVV10": 2.15, "HSE06-D3(BJ)": 2.93}, "dipole_e_Å": 0.78, "other_bonds_since_the_reactants": "Ga10–C130 and H120–Mg129 formed, and Ga10–N126 parted"}, {"state": "the saddle", "is": "a saddle", "energy_eV": 0.39, "lengths_Å": {"Mg129–N126": 2.01, "C130–H128": 1.25, "Mg129–C130": 3.69, "N126–H128": 1.66, "Mg129–C131": 4.33, "Mg129–C132": 4.26, "Mg129–C133": 3.62, "Mg129–C134": 3.24}, "angles_deg": {"C130–Mg129–N126": 51, "H128–N126–Mg129": 102, "C131–Mg129–N126": 49, "C132–Mg129–N126": 65, "C133–Mg129–N126": 80, "C134–Mg129–N126": 74, "Mg129–C130–H128": 41, "N126–H128–C130": 159}, "imaginary_wavenumber_per_cm": 599, "bonded_neighbours_Å": {"N126": "H127 1.02, Ga6 1.85, Mg129 2.01", "H128": "C130 1.25", "Mg129": "N126 2.01, H120 2.06, C141 2.32, C142 2.33, C140 2.38, C143 2.38, C144 2.42", "C130": "H135 1.11, H128 1.25, C134 1.50, C131 1.50, Ga10 2.43", "C131": "H136 1.08, C132 1.35, C130 1.50", "C132": "H137 1.08, C131 1.35, C133 1.45", "C133": "H138 1.08, C134 1.35, C132 1.45", "C134": "H139 1.08, C133 1.35, C130 1.50"}, "bader_charges_e": {"N126": -1.57, "H128": 0.27, "Mg129": 1.71, "C130": -0.34, "C131": -0.05, "C132": -0.02, "C133": -0.02, "C134": -0.07}, "gap_eV": {"r²SCAN+rVV10": 1.81, "HSE06-D3(BJ)": 2.57}, "dipole_e_Å": 0.54, "other_bonds_since_the_reactants": "Ga10–C130 and H120–Mg129 formed, and Ga10–N126 parted"}, {"state": "the path's end", "is": "a minimum", "energy_eV": -0.21, "lengths_Å": {"Mg129–N126": 2.02, "C130–H128": 1.11, "Mg129–C130": 5.03, "N126–H128": 4.02, "Mg129–C131": 5.47, "Mg129–C132": 5.48, "Mg129–C133": 5.04, "Mg129–C134": 4.74}, "bonded_neighbours_Å": {"N126": "H127 1.02, Mg129 2.02, Ga6 2.02, Ga1 2.05", "H128": "C130 1.11", "Mg129": "H125 1.93, N126 2.02, C142 2.30, C143 2.30, C141 2.31, C144 2.31, C140 2.31", "C130": "H135 1.10, H128 1.11, C134 1.50, C131 1.50", "C131": "H136 1.08, C132 1.35, C130 1.50", "C132": "H137 1.08, C131 1.35, C133 1.46", "C133": "H138 1.08, C134 1.35, C132 1.46", "C134": "H139 1.08, C133 1.35, C130 1.50"}, "bader_charges_e": {"N126": -1.57, "H128": -0.04, "Mg129": 1.7, "C130": -0.02, "C131": -0.05, "C132": -0.03, "C133": -0.03, "C134": -0.04}, "gap_eV": {"r²SCAN+rVV10": 2.37, "HSE06-D3(BJ)": 3.19}, "dipole_e_Å": 0.7, "other_bonds_since_the_reactants": "Ga1–N126 and H125–Mg129 formed, and Ga10–N126 parted"}, {"state": "the surface after the step", "is": "a minimum", "lengths_Å": {"Mg129–N126": 2.02}, "stiff_vibrations_per_cm": [3404], "bonded_neighbours_Å": {"N126": "H127 1.02, Mg129 2.02, Ga6 2.02, Ga1 2.05", "Mg129": "H125 1.93, N126 2.02, C143 2.30, C142 2.30, C144 2.30, C141 2.31, C140 2.32"}, "bader_charges_e": {"N126": -1.57, "Mg129": 1.7}, "gap_eV": {"r²SCAN+rVV10": 2.45, "HSE06-D3(BJ)": 3.25}, "band_edges_from_the_vacuum_eV": {"r²SCAN+rVV10": {"highest_filled": -6.14, "lowest_empty": -3.7}, "HSE06-D3(BJ)": {"highest_filled": -6.58, "lowest_empty": -3.33}}, "dipole_e_Å": 0.59, "other_bonds_since_the_reactants": "Ga1–N126 and H125–Mg129 formed, and Ga10–N126 parted"}, {"state": "the leaving gas", "is": "a molecule of C₅H₆", "lengths_Å": {"C130–H128": 1.1}, "bonded_neighbours_Å": {"H128": "C130 1.10", "C130": "H135 1.10, H128 1.10, C131 1.50, C134 1.50", "C131": "H136 1.08, C132 1.35, C130 1.50", "C132": "H137 1.08, C131 1.35, C133 1.46", "C133": "H138 1.08, C134 1.35, C132 1.46", "C134": "H139 1.08, C133 1.35, C130 1.50"}, "bader_charges_e": {"H128": 0.03, "C130": 0.02, "C131": -0.05, "C132": -0.04, "C133": -0.04, "C134": -0.05}, "homo_lumo_gap_eV": {"r²SCAN+rVV10": 4.15, "HSE06-D3(BJ)": 5.0}}]}, "structures": {"about": "Positions in Å of the reacting groups and the atoms that hold them, with the vacuum along +z. The slab is periodic in its plane, so two bonded atoms may be printed a cell apart. The minima and saddles are r²SCAN+rVV10's.", "the path's start": "Ga1 3.65 -0.02 15.96; Ga6 3.61 3.19 16.40; Ga10 3.62 6.33 16.48; H120 0.85 4.71 17.87; H125 1.05 1.52 17.94; N126 3.42 3.18 18.34; H127 3.64 2.25 18.68; H128 4.16 3.76 18.73; Mg129 1.61 3.82 19.35; C130 3.65 6.61 18.54; C131 4.88 6.19 19.25; C132 4.55 5.58 20.43; C133 3.12 5.63 20.58; C134 2.57 6.21 19.47; H135 3.63 7.71 18.43; H136 5.88 6.37 18.91; H137 5.24 5.18 21.15; H138 2.59 5.33 21.47; H139 1.54 6.52 19.35; C140 0.60 2.07 20.56; C141 1.07 3.03 21.49; C142 0.29 4.20 21.33; C143 -0.65 3.97 20.31; C144 -0.46 2.65 19.83; H145 0.96 1.05 20.45; H146 1.85 2.87 22.22; H147 0.38 5.11 21.90; H148 -1.39 4.68 19.95; H149 -1.06 2.15 19.08", "the saddle": "Ga1 3.66 0.00 16.00; Ga6 3.62 3.19 16.46; Ga10 3.64 6.30 16.26; H120 0.79 4.57 17.93; H125 0.92 1.62 17.95; N126 3.40 3.50 18.26; H127 4.25 3.29 18.79; H128 3.55 5.15 18.25; Mg129 1.67 3.25 19.25; C130 3.63 6.32 18.69; C131 4.79 6.23 19.63; C132 4.32 6.16 20.89; C133 2.87 6.26 20.87; C134 2.44 6.38 19.60; H135 3.69 7.30 18.16; H136 5.82 6.19 19.32; H137 4.92 6.06 21.78; H138 2.24 6.25 21.75; H139 1.43 6.51 19.26; C140 1.52 1.87 21.18; C141 1.54 3.23 21.57; C142 0.36 3.85 21.09; C143 -0.39 2.86 20.39; C144 0.32 1.64 20.46; H145 2.27 1.13 21.41; H146 2.31 3.71 22.16; H147 0.07 4.88 21.23; H148 -1.36 3.01 19.93; H149 0.01 0.70 20.03", "the path's end": "Ga1 3.65 0.19 16.36; Ga6 3.63 2.96 16.35; Ga10 3.62 6.31 16.04; H120 1.06 4.64 17.97; H125 0.60 1.62 17.92; N126 3.44 1.60 17.84; H127 4.34 1.60 18.32; H128 3.66 5.57 18.46; Mg129 2.00 1.64 19.25; C130 3.68 6.38 19.21; C131 4.86 6.22 20.12; C132 4.41 6.07 21.38; C133 2.95 6.11 21.39; C134 2.50 6.28 20.13; H135 3.70 7.35 18.69; H136 5.89 6.24 19.79; H137 5.03 5.95 22.26; H138 2.34 6.01 22.27; H139 1.48 6.35 19.79; C140 2.70 1.02 21.36; C141 2.55 2.43 21.34; C142 1.19 2.73 21.10; C143 0.49 1.50 20.98; C144 1.43 0.44 21.14; H145 3.62 0.48 21.53; H146 3.34 3.16 21.49; H147 0.75 3.71 21.04; H148 -0.57 1.37 20.81; H149 1.20 -0.61 21.11"}, "notes_on_the_results": {"doubts": ["As relaxed, the surface differs from the surface as it was built and described: it has gained 1 Ga–N bond.", "At the path's start Mg129–C130 parted already. No saddle was located for that, and one may lie higher.", "The path starts where Mg129–C131 and Mg129–C132 parted already. No path up to there was converged, so a higher saddle may come first."]}, "run_times": ["relaxations with the learned potential PET-MAD and D3(BJ) (128 atoms): 80 s on 8 vCPUs (Intel Xeon).", "search for the step's paths with the learned potential PET-MAD and D3(BJ) (149 atoms): 7,651 s on 16 vCPUs (AMD EPYC).", "r²SCAN+rVV10 relaxation in our DFT code, with the learned potential PET-MAD choosing the steps, 6 runs (128 to 149 atoms): 136 to 454 s each on 16 vCPUs (AMD EPYC, Intel Xeon).", "r²SCAN+rVV10 single point in our DFT code, with a search for lower electronic states, 9 runs (128 to 149 atoms): 156 to 389 s each on 16 vCPUs (AMD EPYC, Intel Xeon).", "r²SCAN+rVV10 relaxation of a molecule in our DFT code, with the learned potential PET-MAD choosing the steps, 2 runs (11 to 21 atoms): 33 to 51 s each on 8 vCPUs (AMD EPYC).", "r²SCAN+rVV10 single point of a molecule in our DFT code, with a search for lower electronic states, 2 runs (11 to 21 atoms): 54 to 96 s each on 8 vCPUs (AMD EPYC, Intel Xeon).", "r²SCAN+rVV10 search for saddles and their ends in our DFT code, with the learned potential PET-MAD choosing the steps, 3 runs (149 atoms): 1,877 to 7,156 s each on 16 vCPUs (AMD EPYC).", "search for the lowest product with the learned potential PET-MAD and D3(BJ) (149 atoms): 577 s on 16 vCPUs (AMD EPYC).", "rev-vdW-DF2 single point in our DFT code, with a search for lower electronic states, 2 runs (128 to 138 atoms): 102 to 262 s each on 16 vCPUs (AMD EPYC, Intel Xeon).", "RPBE single point in our DFT code, with a search for lower electronic states, 2 runs (128 to 138 atoms): 105 to 229 s each on 16 vCPUs (AMD EPYC).", "HSE06-D3(BJ) single point in our DFT code, with a search for lower electronic states, 2 runs (128 to 138 atoms): 30 to 34 s each on one H100.", "ωB97M-V single point in our DFT code, with a search for lower electronic states, 2 runs (128 to 138 atoms): 79 to 83 s each on one H100.", "rev-vdW-DF2 single point of a molecule in our DFT code, with a search for lower electronic states, 2 runs (11 to 21 atoms): 33 to 42 s each on 8 vCPUs (AMD EPYC, Intel Xeon).", "RPBE single point of a molecule in our DFT code, with a search for lower electronic states, 2 runs (11 to 21 atoms): 14 to 18 s each on 8 vCPUs (AMD EPYC, Intel Xeon).", "HSE06-D3(BJ) single point of a molecule in our DFT code, with a search for lower electronic states (21 atoms): 14 s on one H200.", "ωB97M-V single point of a molecule in our DFT code, with a search for lower electronic states (21 atoms): 17 s on one H200.", "HSE06-D3(BJ) single point of a molecule in our DFT code, with a search for lower electronic states (11 atoms): 54 s on 8 vCPUs (Intel Xeon).", "ωB97M-V single point of a molecule in our DFT code, with a search for lower electronic states (11 atoms): 137 s on 8 vCPUs (Intel Xeon).", "rev-vdW-DF2 single points on 4 structures in our DFT code, with a search for lower electronic states (149 atoms): 634 s on 16 vCPUs (AMD EPYC).", "RPBE single points on 4 structures in our DFT code, with a search for lower electronic states (149 atoms): 543 s on 16 vCPUs (AMD EPYC).", "HSE06-D3(BJ) single points on 4 structures in our DFT code, with a search for lower electronic states (149 atoms): 116 s on one H200.", "ωB97M-V single points on 4 structures in our DFT code, with a search for lower electronic states (149 atoms): 330 s on one H200.", "r²SCAN+rVV10 force constants by finite differences in our DFT code, 5 runs (128 to 149 atoms): 624 to 2,553 s each on 16 vCPUs (AMD EPYC).", "r²SCAN+rVV10 force constants by finite differences in our DFT code, 2 runs (11 to 21 atoms): 352 to 380 s each on 8 vCPUs (AMD EPYC, Intel Xeon)."]}